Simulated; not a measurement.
{"film": "amorphous In–Ga–Zn oxide (In:Ga:Zn = 5:1:3)", "defect": "an oxygen vacancy", "method": "Plane-wave PAW DFT in VASP 6.6.1, with the potentials In_d, Ga_d_GW, Zn, O and H, at 450 eV, in a periodic amorphous cell of about 72 metal atoms, made self-consistent at the one k-point (¼, ¼, ¼). Each run begins with a rough one in PBEsol, which in a charged cell gives a BRMIX warning, as it starts from neutral atoms. Every run is a single point at a structure that r²SCAN relaxed in our DFT code, in a cell that a learned potential had quenched. A defect's structure is a minimum from a search about one site. It needn't be the lowest there, nor its charge the stable one. The cell has one defect for about 100 O, and a uniform background cancels any charge. Its O are matched to the perfect film's by the least movement, which also names any vacant site, and a distance from the defect is from the nearest of that site and its H. r²SCAN and LAK are meta-GGAs, and HSE06 is a screened hybrid. A shift is a core electron's binding energy, as XPS sees it, less its element's mean in the perfect cell. An initial-state shift has no hole, and is that of the depth of r²SCAN's 1s level, for the metals too. A shift with the hole comes from the cost in total energy of taking an electron from one atom's O 1s, In 3d, Ga 2p or Zn 2p shell and out of the cell, while the valence electrons relax, without spin, and the atoms and the other core electrons are held. That cost less the 1s level's depth is set against its mean over eight O, or two atoms of that metal, drawn at random from the perfect cell, and the difference is added to the initial-state shift. A defect's cell is aligned with the perfect one on the levels of the half of the atoms that lie furthest from the defect. The atoms described are any hydroxyl's O, the nearest metal to any H on metal and, where electrons are trapped, the nearby metal or pair of metals whose spheres gain most s electrons in r²SCAN. Beside an H, those must also match the metals that hold the electrons in our DFT code. If that leaves no O or no metal, the most changed one is added, which is that within 4 Å whose 1s level the defect moves most, up or down. In, Ga and Zn count as bonded to O within 2.65, 2.35 and 2.5 Å, and to H within 2.45, 2.2 and 2.25, and H to O within 1.3.", "film's_making": "The film is modelled by 6 cubic, periodic and stoichiometric cells of 168 atoms, with no surface and no hydrogen of their own. A learned potential cooled each from a melt, at 10 K/ps from 1,900 to 700 K, at no pressure. 2 more of this film's cells were dropped for beginning to crystallise. r²SCAN relaxed the cells to zero pressure, though a cube keeps a shear stress of about 1 GPa, and aged them: it put a vacancy (neutral, and +2) or a proton at each O, or a hydride beside each metal atom, relaxed, undid that and relaxed again, and kept any form that was over 0.04 eV lower with no O–O or metal–metal bond. A wider search can still find lower ones. A sputtered or ALD film isn't made so, and its structure may differ.", "known_errors": "An initial-state shift can have the wrong sign beside a defect: in our first 450 or so defects, r²SCAN's hole added 0.4 to 1.0 eV at a hydroxyl, and took 0.3 to 1.0 eV from a metal with trapped electrons, 0.2 ± 0.1 from a hydride's metal and 0.1 ± 0.2 from an O beside a vacancy. Beside a charged defect that was alone, with no free carriers, the shifts would be roughly 0.2 eV higher for each positive charge and lower for each negative one, which can be 100% of them, and that isn't added. The few drawn atoms leave the zero of the shifts with a hole unsure by about 0.04 eV, or 8% of a shift of 0.5 eV. In five defects' cells, a cutoff of 600 eV or four k-points moved r²SCAN's shifts by at most 0.01 eV, or 2% of their mean size. Between gases, such shifts were within about 5% of those of PySCF with all electrons, though each metal had only two or three gases. No larger cell was tried, and no second code has repeated a film.", "lab_check": "Against hydroxyls' measured O 1s shifts in eight crystalline hydroxides and oxyhydroxides, r²SCAN's were 14% (0.16 eV) off on average, mostly too small, which passes our bar of 25%. LAK's and HSE06's were 12% off. In amorphous InGaZnO₄, ZnGa₂O₄ and ZnAl₂O₄, seven separations of O 1s from a metal's line, less the same in that metal's own oxide, were 92% (0.23 eV) off in r²SCAN, which misses that bar, though the sources themselves scatter by 0.1 to 0.3 eV. The shifts of metal–metal bonds in GaSe and InSe had the right sign and were 33% too small, but are too few for a test. No shift at a vacancy or a hydride was checked.", "series": "XPS shifts: oxygen vacancies in amorphous In–Ga–Zn oxide (In:Ga:Zn = 5:1:3)", "cell": {"name": "cell 5, site 160", "atoms_with_no_defect": "In40 Ga8 Zn24 O96", "side_Å": 12.97, "film's_density_g/cm³": 6.31}, "charge": "0", "metals_about_the_vacant_site_in_the_perfect_film": "In2GaZn", "atoms_within_4_Å_of_the_defect_or_described_below,_by_their_numbers_in_this_cell,_xyz_in_Å": "the vacant site: 0.00 0.00 0.00; In 1: -1.29 0.86 -0.69; In 14: 1.72 0.81 -0.36; Zn 49: -0.41 1.22 2.25; O 108: -0.91 -0.59 2.43; O 164: -1.40 2.21 1.00; O 156: -2.85 -0.38 0.04; O 134: 1.51 -0.35 -2.63; Ga 46: -2.40 -1.34 1.55; O 97: -0.51 -2.64 -1.76; O 152: 1.43 -2.82 0.72; Ga 43: -0.15 -3.25 -0.14; In 22: -0.43 -1.07 -3.07; O 132: 1.23 3.12 0.18; O 126: 3.38 -0.63 -0.24; O 111: -1.65 -3.01 0.95; O 81: -1.80 2.30 -2.10; O 91: -2.33 -0.37 -2.72; O 112: 3.03 1.28 1.51; O 72: 2.69 2.03 -1.88; Ga 41: 3.01 -2.43 -0.29; O 137: 1.03 1.95 3.21", "atoms": [{"line": "O 1s of atom 91", "is": "the most changed O within 4 Å", "neighbours_(and_how_many_O_each_metal_has)": "Zn at 1.92 Å (4 O), In at 2.06 Å (5 O), In at 2.18 Å (5 O), In at 2.59 Å (4 O)", "from_the_defect_Å": 3.6, "in_the_perfect_film": "Zn at 1.98 Å (4 O), In at 2.10 Å (5 O), In at 2.26 Å (5 O), In at 2.28 Å (5 O)", "moved_from_there_Å": 0.15, "initial-state_shift_in_r²SCAN_eV": -0.24, "of_which_the_change_from_the_perfect_film_eV": -0.5, "shift_with_the_hole_eV": {"r²SCAN": -0.45, "LAK": -0.45, "HSE06": -0.47}}, {"line": "In 3d of atom 14", "is": "a metal with a share of the trapped electrons", "neighbours": "O at 2.17, 2.20, 2.34, 2.41 and 2.56 Å; nearest metal In at 3.03 Å", "from_the_defect_Å": 1.94, "in_the_perfect_film": "O at 2.13, 2.15, 2.15, 2.24, 2.26 and 2.49 Å; nearest metal Zn at 3.09 Å", "moved_from_there_Å": 0.23, "s_electrons_gained_in_r²SCAN": 0.11, "initial-state_shift_in_r²SCAN_eV": 0.5, "of_which_the_change_from_the_perfect_film_eV": 0.05, "shift_with_the_hole_eV": {"r²SCAN": -0.09, "LAK": -0.08, "HSE06": -0.09}}, {"line": "In 3d of atom 1", "is": "a metal with a share of the trapped electrons", "neighbours": "O at 2.08, 2.12, 2.17 and 2.59 Å; nearest metal In at 3.03 Å", "from_the_defect_Å": 1.7, "in_the_perfect_film": "O at 2.04, 2.06, 2.14, 2.23 and 2.26 Å; nearest metal Zn at 3.12 Å", "moved_from_there_Å": 0.57, "s_electrons_gained_in_r²SCAN": 0.09, "initial-state_shift_in_r²SCAN_eV": 0.3, "of_which_the_change_from_the_perfect_film_eV": 0.14, "shift_with_the_hole_eV": {"r²SCAN": -0.26, "LAK": -0.29, "HSE06": -0.25}}], "other_atoms_within_4_Å": {"columns": "the atom (and its neighbours), its distance from the defect in Å, its initial-state shift in r²SCAN, and the change in that from the perfect film, in eV", "rows": ["Zn 49 (3 O, was 4 O) 2.59 0.88 0.41", "O 108 (InGaZn) 2.66 0.57 0.24", "O 164 (In2Zn2) 2.80 0.08 -0.08", "O 156 (In2Ga) 2.88 0.00 -0.12", "O 134 (In4) 3.06 -0.05 -0.20", "Ga 46 (4 O) 3.16 0.11 -0.04", "O 97 (In2Ga) 3.21 -0.39 -0.28", "O 152 (InGa2) 3.24 0.67 0.07", "Ga 43 (4 O) 3.26 0.38 -0.10", "In 22 (5 O) 3.28 -0.50 -0.36", "O 132 (InZn3) 3.36 -0.36 -0.33", "O 126 (In2Ga) 3.44 -0.03 -0.20", "O 111 (Ga2Zn) 3.56 0.69 -0.02", "O 81 (In3) 3.60 -0.35 -0.25", "O 112 (In2Zn2) 3.62 0.09 -0.16", "O 72 (In3Zn) 3.86 -0.01 -0.14", "Ga 41 (4 O) 3.88 0.12 0.01", "O 137 (GaZn3) 3.90 0.36 0.02"]}, "initial-state_shifts_in_r²SCAN_of_the_cell's_95_O": {"mean_change_from_the_perfect_film_of_the_14_within_4_Å_eV": -0.14, "greatest_eV": {"here": 0.84, "at_the_same_sites_in_the_perfect_film": 0.83}, "number_over_+0.8_eV": {"here": 1, "at_the_same_sites_in_the_perfect_film": 1}}, "mean_seconds_for_one_hole_on_16_vCPUs,_with_the_last_two_starting_from_r²SCAN's_orbitals": {"the start in PBEsol": 290, "r²SCAN": 434, "LAK": 642, "HSE06": 2621}, "run_times": ["r²SCAN ground state, with core levels and field gradients, in VASP, 2 runs (167 to 168 atoms): 748 to 848 s each on 16 vCPUs (AMD EPYC, Intel Xeon).", "single points with a core hole in r²SCAN, then LAK, then HSE06, in VASP, 3 runs (167 atoms): 3,266 to 4,752 s each on 16 vCPUs (AMD EPYC, Intel Xeon).", "LAK ground state, with core levels and field gradients, in VASP (167 atoms): 884 s on 16 vCPUs (AMD EPYC).", "HSE06 ground state, with core levels and field gradients, in VASP (167 atoms): 2,183 s on 16 vCPUs (AMD EPYC)."]}